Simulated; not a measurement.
{"material": "amorphous In₆₉Zn₃₁ oxide", "family": "amorphous oxide semiconductors", "design": {"base": "In", "second": "Zn", "second_percent": 31, "third": null, "third_percent": 0, "fourth": null, "fourth_percent": 0}, "nominal_atomic_percent": {"In": 29.42, "O": 57.36, "Zn": 13.22}, "method": "One cell of this glass, which learned potentials quenched from the melt and DFT then relaxed. One cell's values scatter about the glass's. Springs kept the hot anions from pairing. So fast a quench leaves more disorder than a real glass has, and the composition may really crystallise or unmix. VASP then calculated the cells in r²SCAN+rVV10 at one k-point, without spin. A cell counts as relaxed if no force is over 0.15 eV/Å. A learned potential proposes how the ions follow a strain or a field, and directions in which it slides are pinned. That can leave one cell's modulus a fifth too high. The moduli are Voigt's averages, an upper bound. Neighbours are counted within 1.32 times the cation's usual distance to its three nearest anions, and their means are over the cations. The mean bond length averages each kind of bond's median. The formation energy is from the elements' crystals and molecules, whose runs had their own cutoff and k-meshes, with no correction. The electrons' responses are plain r²SCAN's. The spectrum is of independent electrons on a finer mesh, with the empty bands raised by HSE06's shift. Tauc's line is fitted where α is 30,000 to 200,000 per cm, and no gap is given where it ends well below the cells' lowest transitions. The index is at 633 nm, from ε∞ in a finite field, with that spectrum's dispersion.", "check_against_measurements": {"summary": "Against measurements on dense films and bulk glasses of oxides and oxynitrides, this method's mean error, and its root-mean-square error in a change, were: density 1% low and 5% (45 cases); Young's modulus 18% low and 21% (29 cases); index 1% high and 3% (34 cases); dielectric constant κ 3% low and 37% (76 cases); Tauc gap 13% low and 23% (31 cases, and 1 with no value). Over amorphous materials of all sorts, they were 1% high and 2% for 50 bond lengths, and 1% high and 13% for 53 coordination numbers. No formation energy or thermal conductivity was compared.", "properties": {"density": {"bar": "met", "least_change_taken_as_resolved": "12%"}, "Young's modulus": {"bar": "missed, with an error in a change of 21% (23% among films), against a bar of 11% and 64% for predicting no change", "least_change_taken_as_resolved": "26%"}, "refractive index": {"bar": "missed, with an error in a change of 4.1% among films, against a bar of 3.5% and 19% for predicting no change", "least_change_taken_as_resolved": "7%"}, "dielectric constant κ": {"bar": "missed, with an error in a change of 37% (45% among films), against a bar of 15% and 90% for predicting no change", "least_change_taken_as_resolved": "57%"}, "mean bond length": {"bar": "missed, with an error in a change of 2.7% among films, against a bar of 2% and 22% for predicting no change", "least_change_taken_as_resolved": "4%"}, "mean coordination number": {"bar": "missed, with an error in a change of 13% (15% among films), against a bar of 10% and 69% for predicting no change", "least_change_taken_as_resolved": "17%"}}}, "atoms_in_the_cell": {"In": 30, "O": 59, "Zn": 14}, "density_g_per_cm3": 6.712, "youngs_modulus_gpa": 111.433, "mean_coordination": 5.273, "mean_bond_length_angstrom": 2.127, "formation_energy_ev_per_atom": -1.713, "bulk_modulus_gpa": 110.145, "shear_modulus_gpa": 41.849, "failures": [], "structure_from_the_learned_potential": {"cubic_cell_side_angstrom": 10.981, "positions_angstrom": {"In": [[10.089, 3.074, 9.938], [5.38, 2.37, 4.577], [0.285, 9.657, 4.804], [2.556, 8.231, 2.712], [2.427, 2.658, 5.756], [2.237, 4.593, 3.405], [4.085, 2.414, 8.936], [7.138, 2.547, 7.747], [7.925, 4.349, 4.452], [10.258, 6.27, 1.34], [2.441, 2.619, 0.778], [5.267, 8.303, 0.672], [6.192, 10.149, 5.098], [1.785, 4.956, 8.332], [0.872, 8.259, 8.084], [3.927, 5.409, 0.017], [4.094, 7.843, 8.599], [6.312, 10.353, 9.054], [8.66, 8.284, 10.127], [6.427, 7.21, 6.575], [7.853, 7.872, 3.625], [3.868, 10.61, 7.002], [10.316, 2.938, 5.956], [8.309, 0.477, 0.348], [5.568, 2.695, 1.4], [9.629, 5.623, 7.94], [10.228, 3.437, 2.251], [6.873, 5.289, 9.546], [5.164, 5.593, 3.433], [0.1, 6.247, 5.008]], "O": [[1.51, 7.921, 4.649], [6.94, 1.027, 4.937], [9.44, 4.946, 5.848], [5.961, 4.488, 0.372], [10.685, 1.11, 9.144], [1.254, 2.646, 2.568], [1.772, 10.275, 3.395], [0.659, 6.381, 7.068], [4.472, 6.514, 6.777], [6.822, 6.239, 4.674], [4.231, 9.554, 2.071], [5.516, 9.124, 7.494], [0.382, 5.479, 3.022], [4.234, 9.507, 5.033], [9.712, 9.936, 0.16], [1.08, 4.156, 5.218], [8.742, 5.002, 2.516], [4.27, 1.734, 10.939], [6.16, 6.992, 2.143], [6.469, 3.647, 5.969], [10.864, 4.478, 0.409], [9.271, 2.649, 4.011], [8.438, 3.971, 8.939], [2.428, 6.678, 9.332], [9.797, 7.982, 4.972], [7.074, 1.212, 1.788], [3.347, 7.217, 0.928], [3.393, 6.516, 3.789], [8.364, 9.57, 8.36], [0.786, 1.398, 5.956], [4.578, 1.36, 2.847], [5.428, 0.999, 7.888], [7.705, 6.56, 8.009], [1.459, 9.417, 9.79], [1.694, 0.652, 0.615], [3.786, 1.124, 5.469], [5.615, 3.877, 8.522], [9.764, 1.966, 0.75], [10.277, 7.327, 9.157], [2.741, 8.779, 7.233], [10.127, 10.791, 3.244], [4.427, 9.522, 9.976], [10.909, 9.834, 6.9], [6.245, 3.806, 3.146], [7.134, 9.828, 3.219], [7.486, 8.698, 5.647], [3.9, 3.948, 4.72], [6.992, 9.462, 10.907], [3.583, 4.197, 1.788], [5.296, 6.743, 9.962], [9.057, 7.83, 1.989], [0.741, 8.009, 1.498], [8.878, 1.775, 6.927], [0.013, 3.915, 8.19], [8.302, 6.319, 10.831], [3.158, 3.661, 7.419], [7.611, 1.072, 9.467], [2.735, 3.9, 10.067], [2.717, 0.719, 8.458]], "Zn": [[3.273, 7.719, 5.556], [10.257, 9.303, 1.947], [0.895, 0.601, 7.697], [9.124, 0.372, 8.21], [3.517, 10.949, 3.748], [3.01, 10.761, 10.337], [4.818, 4.562, 6.706], [0.3, 10.838, 10.489], [7.313, 5.615, 1.378], [9.107, 8.852, 6.704], [5.751, 10.773, 2.203], [0.812, 0.711, 2.46], [1.776, 7.837, 10.851], [8.376, 0.84, 3.595]]}}, "structure_relaxed_by_dft": {"cubic_cell_side_angstrom": 10.948, "positions_angstrom": {"In": [[10.062, 3.05, 9.905], [5.363, 2.371, 4.554], [0.28, 9.665, 4.81], [2.532, 8.209, 2.715], [2.409, 2.628, 5.706], [2.227, 4.588, 3.396], [4.066, 2.403, 8.903], [7.113, 2.523, 7.716], [7.9, 4.346, 4.443], [10.235, 6.252, 1.31], [2.428, 2.617, 0.781], [5.253, 8.286, 0.673], [6.165, 10.127, 5.065], [1.784, 4.927, 8.291], [0.855, 8.24, 8.068], [3.908, 5.403, 10.947], [4.073, 7.819, 8.575], [6.301, 10.321, 9.025], [8.636, 8.252, 10.121], [6.397, 7.195, 6.557], [7.828, 7.851, 3.6], [3.857, 10.57, 6.979], [10.282, 2.925, 5.948], [8.285, 0.471, 0.358], [5.549, 2.693, 1.387], [9.604, 5.6, 7.929], [10.2, 3.428, 2.254], [6.852, 5.271, 9.506], [5.141, 5.588, 3.409], [0.091, 6.236, 4.991]], "O": [[1.484, 7.911, 4.645], [6.916, 1.035, 4.936], [9.403, 4.947, 5.841], [5.944, 4.47, 0.359], [10.665, 1.11, 9.119], [1.259, 2.644, 2.581], [1.755, 10.248, 3.386], [0.667, 6.367, 7.049], [4.442, 6.485, 6.773], [6.786, 6.23, 4.664], [4.203, 9.545, 2.06], [5.5, 9.083, 7.474], [0.383, 5.476, 3.005], [4.221, 9.451, 5.013], [9.688, 9.901, 0.155], [1.058, 4.139, 5.205], [8.726, 4.993, 2.519], [4.256, 1.705, 10.9], [6.145, 6.978, 2.131], [6.455, 3.636, 5.952], [10.849, 4.448, 0.402], [9.245, 2.648, 4.009], [8.414, 3.951, 8.906], [2.445, 6.623, 9.328], [9.758, 7.97, 4.945], [7.063, 1.236, 1.791], [3.346, 7.2, 0.945], [3.372, 6.5, 3.79], [8.336, 9.517, 8.351], [0.778, 1.352, 5.906], [4.555, 1.377, 2.822], [5.416, 0.99, 7.851], [7.691, 6.556, 7.984], [1.479, 9.386, 9.756], [1.685, 0.658, 0.622], [3.782, 1.104, 5.441], [5.588, 3.864, 8.496], [9.739, 1.957, 0.762], [10.265, 7.285, 9.169], [2.719, 8.76, 7.215], [10.083, 10.764, 3.239], [4.424, 9.493, 9.945], [10.856, 9.81, 6.903], [6.229, 3.806, 3.129], [7.12, 9.81, 3.189], [7.45, 8.68, 5.619], [3.882, 3.935, 4.7], [6.973, 9.449, 10.898], [3.571, 4.198, 1.773], [5.296, 6.736, 9.931], [9.018, 7.805, 1.952], [0.734, 7.984, 1.494], [8.858, 1.749, 6.903], [0.017, 3.878, 8.148], [8.29, 6.28, 10.787], [3.136, 3.622, 7.375], [7.594, 1.074, 9.44], [2.723, 3.873, 10.028], [2.717, 0.719, 8.433]], "Zn": [[3.247, 7.679, 5.546], [10.222, 9.278, 1.949], [0.907, 0.602, 7.674], [9.115, 0.346, 8.184], [3.512, 10.9, 3.713], [3.033, 10.75, 10.343], [4.792, 4.542, 6.672], [0.312, 10.788, 10.452], [7.298, 5.581, 1.374], [9.06, 8.803, 6.681], [5.735, 10.753, 2.177], [0.789, 0.717, 2.452], [1.783, 7.814, 10.822], [8.34, 0.849, 3.577]]}}, "run_times": ["melt and quench on the learned potential PET-MAD-S 1.6 (with VASP's single points, to correct its pressure), 6 runs (101 to 103 atoms): 2,182 to 7,752 s each on 16 vCPUs (AMD EPYC, Intel Xeon).", "r²SCAN+rVV10 relaxation in VASP, 6 runs (101 to 103 atoms): 899 to 7,197 s each on 16 vCPUs (AMD EPYC, Intel Xeon).", "r²SCAN response to a field in VASP, 4 runs (101 to 103 atoms): 2,246 to 3,924 s each on 16 vCPUs (AMD EPYC).", "r²SCAN+rVV10 force constants in VASP, 4 runs (101 to 103 atoms): 1,652 to 2,041 s each on 16 vCPUs (AMD EPYC, Intel Xeon).", "r²SCAN+rVV10 elastic constants in VASP, 6 runs (101 to 103 atoms): 2,103 to 5,009 s each on 16 vCPUs (AMD EPYC, Intel Xeon).", "HSE06 levels in VASP, 4 runs (101 to 103 atoms): 356 to 487 s each on 16 vCPUs (AMD EPYC, Intel Xeon).", "r²SCAN optical spectrum in VASP, 4 runs (101 to 103 atoms): 1,462 to 3,380 s each on 16 vCPUs (AMD EPYC)."]}